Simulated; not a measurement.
{"formula": "LaNi4In6", "space_group": "I-42m", "property": "electric field gradients and quadrupole couplings", "method": {"name": "r²SCAN", "program": "our DFT code", "known_error": "In our tests on 74 crystals, 83 quadrupole couplings of various elements lay typically 10% from the measured ones, and within 25% four times in five, though small ones can be far off."}, "notes": ["The gradients are for atoms at rest. Vzz is the tensor's principal value of largest size. A coupling is the size of eQVzz/h, for the isotope's tabulated quadrupole moment Q (Stone, IAEA, INDC(NDS)-0833, 2021). A site's number counts its element's sites in the structure's order.", "Spin–orbit coupling is left out, which can move the gradients at and beside In. In our tests it moved some heavy elements' by next to nothing, and Bi's in Bi₂Se₃ by over half.", "The gradient at Ni is less sure than the known error says. In our repeats of gradients over 0.3 × 10²¹ V/m² that passed our other checks, our DFT code's and VASP's sizes differed by over a quarter at 17 of 48 sites of Ni and 12 of 44 of Ir, against 4% of all others."], "caution": "Some of these results are doubtful; see the notes after them.", "structure": {"cell": {"a": 6.724, "c": 9.523}, "sites": [["La", "2a", 0, 0, 0], ["Ni", "8i", 0.1625, 0.1625, 0.4283], ["In", "4c", 0, 0.5, 0], ["In", "8i", 0.183, 0.183, 0.7067]], "relaxed_in": "r²SCAN", "starting_structure": "a calculated one from the Alexandria database"}, "values": {"sites": {"La": {"Vzz_1e21_V_per_m2": 11.3, "asymmetry": 0.0, "isotope": "139La", "quadrupole_coupling_size_MHz": 56.1, "highest_NQR_line_MHz": 12.0}, "Ni": {"Vzz_1e21_V_per_m2": -2.01, "asymmetry": 0.83, "isotope": "61Ni", "quadrupole_coupling_size_MHz": 7.88, "highest_NQR_line_MHz": 4.37}, "In1": {"Vzz_1e21_V_per_m2": 21.6, "asymmetry": 0.94, "Vzz_axis": "along c", "isotope": "115In", "quadrupole_coupling_size_MHz": 403, "highest_NQR_line_MHz": 62.1}, "In2": {"Vzz_1e21_V_per_m2": -20.9, "asymmetry": 0.26, "Vzz_axis": "towards a neighbouring Ni", "isotope": "115In", "quadrupole_coupling_size_MHz": 389, "highest_NQR_line_MHz": 64.5}}}, "ground_state": {"method": "r²SCAN", "program": "our DFT code", "energy_above_hull_meV_per_atom": 2, "magnetic_order": "none"}, "notes_on_the_results": {"notes": ["By Löwdin's projections, In1's p orbital along the axis of Vzz holds 0.54 electrons, and the two across it 0.82 each on average; In2's p orbital along the axis of Vzz holds 0.90 electrons, and the two across it 0.63 each on average. These counts move charge from anions to cations, so they compare only between sites with like neighbours, and to about 0.03 electron. In our tests such counts followed large changes of a gradient, but not always those of about 10%.", "At La and Ni, a coarser mesh of k-points may change the gradient by up to a quarter, or by 0.04 × 10²¹ V/m² where it is small.", "Where the asymmetry is near 1, Vzz's sign and axis say little."]}, "run_times": {"this_property": ["Our DFT code, r²SCAN single point with electric field gradients (11 atoms, 10×10×10 k-mesh): 25 s on 16 vCPUs (AMD EPYC).", "Our DFT code, r²SCAN single point with electric field gradients (11 atoms, 432 k-points): 37 s on 4 vCPUs (AMD EPYC).", "Our DFT code, r²SCAN single point (11 atoms, 432 k-points): 60 s on 4 vCPUs (AMD EPYC).", "Together these used 13 vCPU-minutes."]}}